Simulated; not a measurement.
{"formula": "RbGdCuTe3", "space_group": "Cmcm", "property": "Bader charges", "method": {"name": "r²SCAN+rVV10, with Bader's analysis of the density", "program": "our DFT code", "known_error": "In our tests on over 100 crystals, our DFT code's and VASP's mean charges of an element differed by 0.01 e in the median, and by about 0.3 e at most, in perchlorates, where our DFT code's match a calculation with all the electrons."}, "notes": ["Sites are numbered by element in the order of the structure's list, and are given only where an element's atoms differ by 0.05 e or more.", "A Bader charge is not an oxidation state: in a salt it's usually smaller, and in an alloy it also counts how the atoms share the space.", "Our own script averages the atoms' charges, and gives any maximum of the density on a bond between two like atoms of a non-metal or metalloid to those atoms.", "Electrons between the atoms, as in an electride, count as an atom's unless the density has a maximum there.", "The values leave out spin–orbit coupling."], "caution": "The crystal's structure or ground state is in some doubt; see the notes after the results.", "structure": {"cell": {"a": 4.239, "b": 16.197, "c": 11.441}, "sites": [["Rb", "4c", 0, 0.257, 0.25], ["Gd", "4a", 0, 0, 0], ["Cu", "4c", 0, 0.5355, 0.25], ["Te", "4c", 0, 0.9374, 0.25], ["Te", "8f", 0, 0.3706, 0.5654]], "relaxed_in": "r²SCAN+rVV10", "starting_structure": "a calculated one from the Open Quantum Materials Database"}, "values": {"mean_charges_e": {"Rb": 0.79, "Gd": 1.7, "Cu": 0.19, "Te": -0.89}, "charges_of_unlike_sites_e": {"Te1": -0.84, "Te2": -0.92}, "mean_basin_volumes_Å3": {"Rb": 28.5, "Gd": 18.1, "Cu": 16.4, "Te": 44.5}}, "ground_state": {"method": "r²SCAN+rVV10", "program": "our DFT code", "energy_above_hull_meV_per_atom": 52, "magnetic_order": "ferromagnetic", "kind_of_order_is_decided_in_this_method": false}, "notes_on_the_results": {"notes": ["The remaining notes are on the crystal's structure and ground state.", "The magnetic order is undecided, since the lowest states are too close to rank with confidence.", "r²SCAN+rVV10 can choose the wrong magnetic order in a metal."]}, "run_times": {"this_property": ["Our DFT code, r²SCAN+rVV10 single point with Bader charges (12 atoms, 288 k-points, spin-polarised): 3.4 min on 16 vCPUs (Intel Xeon)."]}}